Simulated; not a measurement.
{"formula": "MgCd4Se5", "space_group": "I-4", "property": "electric field gradients and quadrupole couplings", "method": {"name": "r²SCAN+rVV10", "program": "dft", "known_error": "In our tests on 74 crystals, 83 quadrupole couplings of various elements lay typically 10% from the measured ones, and within 25% four times in five, though small ones can be far off."}, "notes": ["The gradients are for atoms at rest. Vzz is the tensor's principal value of largest size. A coupling is the size of eQVzz/h, for the isotope's tabulated quadrupole moment Q (Stone, IAEA, INDC(NDS)-0833, 2021). A site's number counts its element's sites in the structure's order.", "The remaining notes are on the crystal's structure and ground state.", "The gap in r²SCAN+rVV10 is typically 20 to 30% too narrow, by our tests."], "caution": "Some of these results are doubtful; see the notes after them.", "values": {"sites": {"Mg": {"Vzz_1e21_V_per_m2": 0.025, "asymmetry": 0.0, "Vzz_axis": "along c", "isotope": "25Mg", "quadrupole_coupling_size_MHz": 0.12, "highest_NQR_line_MHz": 0.036}, "Cd": {"Vzz_1e21_V_per_m2": 0.52, "asymmetry": 0.91}, "Se1": {"Vzz_1e21_V_per_m2": 0.071, "asymmetry": 0.0}, "Se2": {"Vzz_1e21_V_per_m2": -6.6, "asymmetry": 0.09}}}, "structure": {"cell": {"a": 9.589, "c": 6.065}, "sites": [["Mg", "2a", 0, 0, 0], ["Cd", "8g", 0.1003, 0.2984, 0.5008], ["Se", "2c", 0, 0.5, 0.25], ["Se", "8g", 0.0973, 0.8044, 0.757]], "relaxed_in": "r²SCAN+rVV10", "starting_structure": "a calculated one, made by putting other elements into a structure from the Materials Project or the Crystallography Open Database and relaxing it with the learned potential PET-OMat"}, "ground_state": {"method": "r²SCAN+rVV10", "program": "dft", "energy_above_hull_meV_per_atom": 6, "magnetic_order": "none"}, "notes_on_the_results": {"notes": ["Where the asymmetry is near 1, Vzz's sign and axis say little."]}, "run_times": {"this_property": ["r²SCAN+rVV10 single point with electric field gradients (10 atoms, 160 k-points): 38 s on 4 vCPUs (AMD EPYC)."]}}